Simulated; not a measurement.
{"formula": "La4PtAsS2", "space_group": "P2/m", "property": "plasma frequency and Fermi velocity", "method": {"name": "r²SCAN+rVV10", "program": "The DFT code and BoltzTraP2 26.3.1", "known_error": "In our tests on 28 metals, its plasma frequencies missed the measured ones by 13% in the median and were mostly too high, most of all in the magnets Fe and FeSn, at 1.7 and 2.6 times the measured."}, "notes": ["BoltzTraP2 interpolated the bands from 2006 irreducible k-points. The sums over the Fermi surface are at 300 K, without spin–orbit coupling. The plasma frequency is Drude's, unscreened. All electrons are taken to have one mean free path λ, which isn't calculated. Correlations that make electrons heavier are left out."], "structure": {"cell": {"a": 7.37, "b": 4.204, "c": 7.384, "beta": 109.36}, "sites": [["La", "2m", 0.2556, 0, 0.7506], ["La", "2n", 0.2482, 0.5, 0.2456], ["Pt", "1a", 0, 0, 0], ["As", "1f", 0, 0.5, 0.5], ["S", "1e", 0.5, 0.5, 0], ["S", "1g", 0.5, 0, 0.5]], "relaxed_in": "r²SCAN+rVV10", "starting_structure": "a calculated one from the Alexandria database"}, "values": {"plasma_frequency_eV": 2.19, "rms_fermi_velocity_1e5_m_per_s": 2.8, "resistivity_times_mean_free_path_1e-16_ohm_m2": 30.5, "lowest_plasma_frequency_eV": 1.7, "highest_plasma_frequency_eV": 2.52, "resistivity_times_mean_free_path_along_best_axis_1e-16_ohm_m2": 23.8, "resistivity_times_mean_free_path_along_worst_axis_1e-16_ohm_m2": 46.7}, "ground_state": {"method": "r²SCAN+rVV10", "program": "dft", "energy_above_hull_meV_per_atom": 81, "magnetic_order": "none"}, "notes_on_the_results": {"notes": ["The plasma frequency is 2.52 eV along b, 2.28 along [101] and 1.70 along [10−1], with a root mean square of 2.19. On their own k-mesh, these sums have 0.63 states per eV and atom at the Fermi level.", "The resistivity times λ is 23.8 × 10⁻¹⁶ Ω m² along b, 28.6 at 6° from [101] and 46.7 at 6° from [10−1], with a harmonic mean of 30.5."]}, "run_times": {"this_property": ["r²SCAN+rVV10 single point with band energies, 7 runs (8 atoms, 224 k-points): from 14 s (bands at 100 k-points) to 44 s (bands at 2,006 k-points) on 16 vCPUs (AMD EPYC), summing to 2.4 min.", "BoltzTraP2, band interpolation and Boltzmann transport, 4 runs (8 atoms, 4 bands): from 2 s (100 irreducible k-points) to 16 s (2,006 irreducible k-points) on 4 vCPUs (Intel Xeon), summing to 23 s.", "Together these used 40 vCPU-minutes."]}}